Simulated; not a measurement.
{"material": "amorphous Ge₄₂Se₃₀S₂₈", "family": "infrared chalcogenide glasses", "design": {"base": "Ge", "second": "Se", "second_percent": 30, "third": "S", "third_percent": 28, "fourth": null, "fourth_percent": 0}, "nominal_atomic_percent": {"Ge": 42.0, "S": 28.0, "Se": 30.0}, "method": "One cell of this glass, which learned potentials quenched from the melt and DFT then relaxed. One cell's values scatter about the glass's. The melts were cooled under a load, which was chosen to bring six trial glasses near their measured densities. So fast a quench leaves more disorder than a real glass has, and the composition may really crystallise or unmix. VASP then calculated the cells in r²SCAN+rVV10 at one k-point, without spin. A cell counts as relaxed if no force is over 0.15 eV/Å. A learned potential proposes how the ions follow a strain or a field, and directions in which it slides are pinned. That can leave one cell's modulus a fifth too high. The moduli are Voigt's averages, an upper bound. Neighbours are counted within 0.4 Å of the sum of their covalent radii but not across four-membered rings, and their means are over the atoms. The mean bond length averages each kind of bond's median. The formation energy is from the elements' crystals and molecules, whose runs had their own cutoff and k-meshes, with no correction. The electrons' responses are plain r²SCAN's. The spectrum is of independent electrons on a finer mesh, with the empty bands raised by HSE06's shift. Tauc's line is fitted where α is 100,000 to 400,000 per cm. The index is at 1550 nm, from that spectrum alone. The index leaves out the defects' absorption, below the Tauc gap or under 0.25 eV in r²SCAN. A nearly gapless cell's index can be a fifth from the others'.", "check_against_measurements": {"summary": "Against measurements on chalcogenide films and glasses, this method's mean error, and its root-mean-square error in a change, were: density 3% low and 4% (32 cases, and 1 with no value); Young's modulus 14% low and 20% (32 cases); index 7% high and 11% (18 cases); dielectric constant κ 4% high and 24% (8 cases, and 2 with no value); Tauc gap 22% low and 29% (27 cases). Over amorphous materials of all sorts, they were 1% high and 2% for 50 bond lengths, and 1% high and 13% for 53 coordination numbers. Between like materials the Tauc gap did no better than predicting no change. There were too few cases to judge dielectric constant κ. No formation energy or thermal conductivity was compared.", "properties": {"density": {"bar": "met", "least_change_taken_as_resolved": "10%"}, "Young's modulus": {"bar": "missed, with an error in a change of 20%, against a bar of 13% and 44% for predicting no change", "least_change_taken_as_resolved": "22%"}, "refractive index": {"bar": "missed, with an error in a change of 11%, against a bar of 3.5% and 22% for predicting no change", "least_change_taken_as_resolved": "13%"}, "mean bond length": {"bar": "missed, with an error in a change of 2.7% among films, against a bar of 2% and 22% for predicting no change", "least_change_taken_as_resolved": "4%"}, "mean coordination number": {"bar": "missed, with an error in a change of 13% (15% among films), against a bar of 10% and 69% for predicting no change", "least_change_taken_as_resolved": "17%"}}, "failed": {"Tauc gap, between like materials": "an error in a change of 29%, against a bar of 9% and 24% for predicting no change"}}, "atoms_in_the_cell": {"Ge": 42, "S": 28, "Se": 30}, "density_g_per_cm3": 3.956, "youngs_modulus_gpa": 28.664, "mean_coordination": 2.78, "mean_bond_length_angstrom": 2.358, "formation_energy_ev_per_atom": -0.204, "static_dielectric_constant": 13.602, "refractive_index": 2.725, "tauc_gap_ev": 1.345, "bulk_modulus_gpa": 19.282, "shear_modulus_gpa": 11.445, "electronic_dielectric_constant": 7.171, "hse06_gap_between_levels_at_gamma_ev": 1.492, "failures": [], "structure_from_the_learned_potential": {"cubic_cell_side_angstrom": 13.774, "positions_angstrom": {"Ge": [[8.244, 9.024, 2.442], [5.015, 7.376, 2.648], [13.293, 2.983, 3.932], [6.933, 4.168, 3.348], [0.147, 6.346, 3.339], [0.956, 1.623, 6.867], [4.368, 7.595, 10.28], [12.969, 2.482, 10.489], [5.773, 1.36, 12.717], [0.334, 8.905, 0.162], [8.303, 1.037, 6.646], [4.033, 13.33, 0.713], [1.054, 11.23, 10.587], [1.808, 13.638, 8.512], [7.133, 9.457, 11.619], [10.801, 8.874, 12.388], [1.03, 5.066, 11.648], [7.747, 12.584, 10.801], [11.646, 0.015, 7.632], [9.299, 11.946, 12.707], [5.678, 5.322, 7.28], [9.897, 8.305, 6.26], [4.192, 1.82, 7.362], [0.731, 7.471, 10.222], [9.247, 12.181, 8.801], [12.512, 4.012, 0.67], [13.773, 9.755, 4.639], [10.595, 11.738, 4.755], [7.232, 7.947, 8.466], [3.788, 3.626, 10.576], [4.955, 0.942, 3.983], [12.015, 11.797, 1.25], [10.857, 4.215, 12.631], [8.218, 3.568, 0.059], [2.845, 3.49, 0.485], [1.223, 11.076, 13.131], [9.985, 5.031, 3.554], [3.61, 9.129, 5.239], [1.655, 7.863, 2.041], [6.594, 11.867, 5.003], [1.194, 10.133, 7.616], [12.484, 6.52, 5.726]], "S": [[3.524, 7.221, 0.998], [3.329, 4.97, 12.466], [2.563, 8.552, 11.2], [6.085, 3.52, 13.196], [5.956, 11.291, 11.243], [8.178, 4.641, 5.085], [1.342, 3.461, 10.024], [0.687, 11.543, 6.027], [3.694, 0.755, 9.263], [5.19, 8.87, 8.64], [6.241, 13.661, 0.554], [8.366, 9.938, 13.497], [7.01, 0.193, 3.922], [13.162, 7.909, 12.151], [4.024, 6.929, 4.558], [7.354, 5.803, 8.836], [8.667, 11.083, 3.782], [0.57, 3.329, 13.305], [2.539, 3.204, 6.781], [12.473, 6.031, 1.554], [9.629, 2.325, 12.638], [12.5, 11.851, 3.476], [3.307, 13.72, 2.76], [0.307, 1.07, 4.806], [4.094, 0.124, 5.895], [6.718, 6.033, 2.054], [13.502, 9.838, 9.326], [8.284, 2.803, 2.153]], "Se": [[2.887, 11.346, 8.863], [12.705, 2.364, 7.88], [6.882, 1.017, 10.716], [6.15, 2.924, 7.867], [3.532, 11.151, 13.688], [11.251, 11.166, 11.574], [10.446, 0.261, 5.285], [0.089, 12.95, 0.267], [11.876, 9.4, 1.044], [5.916, 7.501, 12.107], [11.165, 10.333, 6.562], [0.172, 13.425, 10.209], [2.113, 9.931, 3.198], [3.333, 1.194, 12.794], [12.065, 2.164, 2.08], [3.649, 5.678, 9.071], [9.735, 0.974, 8.891], [1.72, 8.101, 6.644], [11.838, 4.756, 10.587], [10.675, 7.525, 4.153], [11.627, 4.104, 5.298], [8.762, 9.1, 9.906], [7.565, 8.629, 6.221], [1.398, 4.291, 3.394], [4.76, 3.316, 3.771], [10.013, 12.986, 0.979], [7.215, 12.674, 7.346], [5.883, 9.588, 2.582], [10.854, 6.913, 7.812], [9.161, 5.699, 13.401]]}}, "structure_relaxed_by_dft": {"cubic_cell_side_angstrom": 13.842, "positions_angstrom": {"Ge": [[8.025, 8.964, 3.701], [4.98, 7.467, 2.586], [13.219, 3.094, 3.89], [6.913, 4.385, 3.184], [0.024, 6.404, 3.15], [0.909, 1.935, 6.979], [4.445, 7.387, 10.451], [12.88, 2.425, 10.427], [5.783, 1.243, 12.672], [0.31, 9.035, 0.084], [8.874, 1.268, 7.286], [4.011, 13.334, 0.625], [1.153, 11.49, 10.643], [1.884, 13.624, 8.015], [7.229, 9.29, 11.773], [10.884, 8.819, 12.567], [0.87, 5.013, 11.739], [7.763, 12.426, 10.845], [12.119, 0.068, 7.481], [9.346, 11.816, 12.744], [5.667, 5.362, 7.244], [10.256, 8.59, 6.508], [4.09, 2.094, 7.148], [0.765, 7.484, 10.288], [9.023, 11.832, 8.664], [12.426, 3.935, 0.602], [0.345, 9.342, 5.186], [10.572, 11.96, 4.868], [7.381, 7.793, 8.569], [3.522, 3.337, 10.755], [4.93, 1.135, 3.819], [12.017, 11.889, 1.386], [10.809, 4.192, 12.633], [8.145, 3.573, 13.758], [2.576, 3.22, 0.486], [1.179, 11.213, 13.141], [9.947, 5.429, 3.478], [3.799, 9.126, 5.175], [1.597, 7.966, 1.953], [6.503, 12.363, 5.141], [1.643, 10.155, 7.929], [12.796, 6.676, 5.607]], "S": [[3.511, 7.431, 0.914], [3.142, 4.794, 12.687], [2.64, 8.264, 11.421], [6.009, 3.425, 13.141], [6.009, 11.101, 11.374], [8.074, 5.046, 4.943], [1.218, 3.462, 10.01], [1.045, 11.369, 6.193], [3.618, 1.013, 9.005], [5.31, 8.644, 8.771], [6.233, 13.627, 0.456], [8.466, 9.825, 13.603], [7.005, 0.44, 3.866], [13.263, 7.867, 12.24], [4.045, 6.894, 4.492], [7.564, 5.641, 8.603], [8.597, 11.323, 3.97], [0.35, 3.163, 13.26], [2.48, 3.563, 6.6], [12.414, 6.01, 1.389], [9.565, 2.302, 12.59], [12.443, 11.934, 3.592], [3.295, 0.042, 2.636], [0.151, 1.295, 4.914], [3.962, 0.366, 5.694], [6.642, 6.171, 1.81], [13.803, 9.886, 9.465], [8.324, 3.014, 2.082]], "Se": [[3.205, 11.141, 9.423], [12.528, 2.587, 7.881], [6.879, 0.816, 10.68], [6.227, 2.955, 7.33], [3.46, 11.11, 0.014], [11.299, 11.059, 11.581], [10.409, 0.44, 5.377], [0.017, 13.007, 0.336], [11.961, 9.486, 1.101], [5.979, 7.345, 12.283], [11.36, 10.732, 6.743], [0.31, 13.589, 9.995], [2.009, 9.898, 3.337], [3.35, 1.016, 12.666], [11.984, 2.152, 2.088], [3.792, 5.451, 9.254], [10.273, 0.171, 9.181], [2.027, 8.068, 6.887], [11.863, 4.789, 10.647], [10.913, 7.82, 4.313], [11.601, 4.359, 5.175], [8.885, 8.796, 10.104], [7.871, 9.046, 6.511], [1.277, 4.363, 3.23], [4.728, 3.491, 3.485], [9.979, 12.958, 0.93], [7.221, 13.214, 7.406], [5.824, 9.692, 2.872], [11.19, 7.207, 8.03], [9.09, 5.7, 13.267]]}}, "run_times": ["melt and quench on a learned NEP in LAMMPS, and an anneal on PET-MAD-S 1.6, 6 runs (100 atoms): 798 to 844 s each on 4 vCPUs (Intel Xeon).", "r²SCAN+rVV10 relaxation in VASP, 6 runs (100 atoms): 293 to 1,747 s each on 16 vCPUs (AMD EPYC, Intel Xeon).", "r²SCAN response to a field in VASP, 4 runs (100 atoms): 1,141 to 2,170 s each on 16 vCPUs (AMD EPYC, Intel Xeon).", "r²SCAN+rVV10 force constants in VASP, 4 runs (100 atoms): 438 to 582 s each on 16 vCPUs (AMD EPYC, Intel Xeon).", "r²SCAN+rVV10 elastic constants in VASP, 6 runs (100 atoms): 579 to 1,193 s each on 16 vCPUs (AMD EPYC, Intel Xeon).", "HSE06 levels in VASP, 4 runs (100 atoms): 145 to 200 s each on 16 vCPUs (AMD EPYC).", "r²SCAN optical spectrum in VASP, 4 runs (100 atoms): 390 to 943 s each on 16 vCPUs (AMD EPYC, Intel Xeon)."]}